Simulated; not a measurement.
{"material": "amorphous N₂₈Ti₂₈Mg₂₃Cu₂₁", "family": "amorphous metals", "design": {"base": "Ti", "second": "N", "second_percent": 28, "third": "Mg", "third_percent": 23, "fourth": "Cu", "fourth_percent": 21}, "nominal_atomic_percent": {"Cu": 21.0, "Mg": 23.0, "N": 28.0, "Ti": 28.0}, "method": "One cell of this glass, which learned potentials quenched from the melt and DFT then relaxed. One cell's values scatter about the glass's. Where there is nitrogen, springs keep its atoms from pairing while a cell is hot, so a real melt might lose that nitrogen as gas. So fast a quench leaves more disorder than a real glass has, and the composition may really crystallise or unmix. VASP then calculated the cells in r²SCAN at one k-point, without spin. A cell counts as relaxed if no force is over 0.15 eV/Å. A learned potential proposes how the ions follow a strain, and directions in which it slides are pinned. That can leave one cell's modulus a fifth too high. The moduli are Voigt's averages, an upper bound. Neighbours are counted within the mean of their solid-angle shells (but within 0.4 Å of the sum of their covalent radii for a pair with N), and their means are over the atoms. The mean bond length averages each kind of bond's median. The formation energy is from the elements' crystals and molecules, whose runs had their own cutoff and k-meshes, with no correction.", "check_against_measurements": {"summary": "Against measurements on amorphous metals, this method's mean error, and its root-mean-square error in a change, were: density 3% high and 9% (31 cases); Young's modulus 9% low and 17% (58 cases, and 2 with no value). Over amorphous materials of all sorts, they were 1% high and 2% for 50 bond lengths, and 1% high and 13% for 53 coordination numbers. No formation energy or thermal conductivity was compared. Magnetisations were compared almost only for alloys rich in Fe, Co and Ni. The spins start parallel, so a dilute alloy can keep a moment here and really be no ferromagnet, as Co₄₅Y₅₅ did, with 0.12 T.", "properties": {"density": {"bar": "missed, with an error in a change of 9%, against a bar of 5.5% and 80% for predicting no change", "least_change_taken_as_resolved": "10%"}, "Young's modulus": {"bar": "missed, with an error in a change of 17% (20% among films), against a bar of 11% and 81% for predicting no change", "least_change_taken_as_resolved": "22%"}}}, "caution": "Some of these results are doubtful; see the notes after them.", "atoms_in_the_cell": {"Cu": 21, "Mg": 23, "N": 29, "Ti": 28}, "density_g_per_cm3": 4.439, "youngs_modulus_gpa": null, "mean_coordination": 9.98, "mean_bond_length_angstrom": 2.62, "formation_energy_ev_per_atom": -0.753, "bulk_modulus_gpa": null, "shear_modulus_gpa": null, "failures": [], "structure_from_the_learned_potential": {"cubic_cell_side_angstrom": 11.111, "positions_angstrom": {"Cu": [[3.815, 1.953, 10.442], [5.177, 0.091, 9.562], [4.688, 8.945, 4.313], [9.71, 8.129, 0.631], [1.532, 8.645, 9.559], [0.19, 4.963, 9.377], [3.01, 7.584, 0.245], [10.083, 9.483, 2.918], [3.492, 10.365, 0.113], [5.855, 10.242, 2.786], [1.833, 6.815, 2.302], [2.242, 6.223, 9.557], [6.935, 8.642, 5.368], [0.642, 0.104, 2.555], [3.687, 4.278, 8.902], [10.555, 7.042, 2.653], [10.094, 5.87, 7.185], [4.894, 8.042, 6.484], [3.593, 8.722, 2.22], [3.826, 6.393, 7.74], [0.532, 6.448, 0.265]], "Mg": [[1.125, 2.521, 3.734], [5.018, 5.889, 10.443], [7.591, 7.628, 2.892], [8.705, 4.823, 3.18], [5.822, 4.92, 7.445], [7.778, 0.795, 9.736], [8.079, 5.704, 5.854], [6.356, 3.353, 9.875], [9.58, 8.309, 5.343], [8.998, 3.774, 8.204], [8.131, 10.183, 1.259], [3.115, 6.811, 4.853], [5.444, 1.034, 1.136], [5.705, 8.878, 0.407], [2.859, 9.725, 6.302], [7.049, 7.962, 7.953], [1.239, 8.804, 3.961], [10.241, 7.375, 9.285], [4.498, 2.0, 7.838], [3.126, 11.107, 2.914], [4.682, 6.427, 2.522], [4.224, 8.592, 9.061], [1.094, 9.127, 1.028]], "N": [[8.066, 3.107, 1.892], [0.748, 0.947, 9.889], [6.734, 0.883, 5.179], [10.605, 2.923, 0.842], [1.219, 10.974, 6.993], [0.341, 2.143, 5.779], [4.036, 5.157, 4.1], [4.419, 4.747, 1.192], [1.956, 3.427, 1.856], [6.043, 7.625, 9.781], [1.669, 5.432, 5.844], [9.216, 0.509, 0.168], [7.834, 3.737, 4.854], [2.62, 3.156, 7.412], [10.778, 7.722, 7.094], [9.237, 1.277, 4.008], [7.027, 5.077, 11.069], [11.016, 3.152, 8.595], [6.696, 5.665, 2.939], [3.998, 0.492, 6.279], [9.639, 10.678, 8.458], [6.644, 0.366, 7.975], [8.38, 2.84, 9.951], [10.71, 4.05, 3.667], [5.226, 3.298, 6.135], [8.903, 1.989, 6.96], [5.517, 2.907, 3.176], [2.965, 2.581, 4.574], [7.678, 8.189, 0.903]], "Ti": [[7.098, 2.51, 6.358], [7.383, 2.201, 3.584], [2.795, 4.43, 0.32], [10.812, 1.275, 7.629], [9.643, 2.85, 5.196], [6.302, 4.251, 1.724], [4.832, 1.824, 4.845], [10.824, 0.282, 4.917], [0.11, 5.587, 4.675], [1.775, 2.616, 9.122], [1.386, 6.9, 7.191], [9.577, 1.519, 1.893], [8.689, 4.017, 0.309], [8.061, 10.732, 4.24], [2.235, 1.49, 6.243], [0.246, 4.387, 1.856], [10.48, 10.594, 10.229], [2.13, 11.043, 8.961], [5.916, 4.485, 4.49], [5.698, 10.754, 6.47], [3.701, 3.635, 2.913], [1.379, 1.813, 0.76], [7.55, 6.941, 10.648], [10.27, 2.194, 10.217], [0.753, 3.85, 6.911], [11.042, 9.609, 7.469], [8.439, 0.049, 7.014], [3.367, 4.13, 5.798]]}}, "structure_relaxed_by_dft": {"cubic_cell_side_angstrom": 11.084, "positions_angstrom": {"Cu": [[3.852, 1.973, 10.405], [5.075, 0.024, 9.541], [4.651, 8.957, 4.351], [9.659, 8.121, 0.636], [1.46, 8.558, 9.486], [0.192, 4.915, 9.377], [2.98, 7.626, 0.242], [10.05, 9.452, 2.861], [3.418, 10.361, 0.154], [5.817, 10.331, 2.878], [1.875, 6.774, 2.297], [2.217, 6.142, 9.635], [6.939, 8.642, 5.431], [0.631, 0.094, 2.529], [3.765, 4.219, 8.918], [10.587, 7.056, 2.617], [10.066, 5.792, 7.048], [4.836, 7.98, 6.502], [3.614, 8.736, 2.222], [3.814, 6.319, 7.813], [0.448, 6.456, 0.26]], "Mg": [[1.117, 2.54, 3.706], [4.973, 5.91, 10.479], [7.584, 7.648, 2.918], [8.712, 4.821, 3.156], [5.822, 4.915, 7.399], [7.654, 0.865, 9.747], [8.009, 5.774, 5.758], [6.348, 3.439, 9.846], [9.592, 8.251, 5.216], [8.977, 3.771, 8.17], [8.07, 10.221, 1.282], [3.063, 6.801, 4.875], [5.33, 1.14, 1.243], [5.669, 8.927, 0.424], [2.853, 9.686, 6.284], [6.958, 7.957, 7.983], [1.254, 8.799, 3.911], [10.16, 7.296, 9.201], [4.53, 1.955, 7.812], [3.075, 0.017, 2.992], [4.724, 6.434, 2.592], [4.152, 8.566, 9.041], [1.064, 9.119, 0.995]], "N": [[8.076, 3.111, 1.886], [0.711, 0.9, 9.811], [6.805, 0.84, 5.224], [10.57, 2.913, 0.805], [1.198, 10.952, 6.898], [0.354, 2.158, 5.77], [4.073, 5.164, 4.178], [4.406, 4.822, 1.255], [1.978, 3.392, 1.858], [5.96, 7.643, 9.818], [1.68, 5.403, 5.847], [9.162, 0.461, 0.094], [7.832, 3.722, 4.859], [2.634, 3.117, 7.397], [10.738, 7.631, 6.958], [9.277, 1.282, 3.937], [7.017, 5.084, 11.079], [11.012, 3.109, 8.566], [6.716, 5.648, 2.97], [3.988, 0.484, 6.263], [9.659, 10.577, 8.275], [6.516, 0.51, 8.002], [8.35, 2.853, 9.912], [10.679, 4.048, 3.674], [5.248, 3.258, 6.108], [8.896, 2.006, 6.946], [5.512, 2.871, 3.124], [2.972, 2.56, 4.534], [7.646, 8.229, 0.931]], "Ti": [[7.084, 2.487, 6.333], [7.375, 2.159, 3.522], [2.878, 4.267, 0.304], [10.746, 1.227, 7.588], [9.647, 2.858, 5.167], [6.295, 4.232, 1.706], [4.856, 1.741, 4.78], [10.845, 0.314, 4.917], [0.139, 5.613, 4.646], [1.794, 2.568, 9.119], [1.394, 6.866, 7.247], [9.585, 1.495, 1.876], [8.746, 4.028, 0.322], [8.121, 10.677, 4.241], [2.258, 1.483, 6.169], [0.241, 4.4, 1.808], [10.443, 10.514, 10.139], [2.1, 10.965, 8.91], [5.925, 4.448, 4.444], [5.686, 10.698, 6.512], [3.693, 3.654, 2.946], [1.332, 1.82, 0.748], [7.501, 6.964, 10.653], [10.187, 2.135, 10.185], [0.781, 3.851, 6.914], [11.069, 9.495, 7.375], [8.362, 0.076, 6.925], [3.385, 4.117, 5.791]]}}, "notes_on_the_results": {"known_limit": "A later test found that the cells of amorphous N₂₈Ti₂₈Mg₂₃Cu₂₁ have partly unmixed. On average, Cu is 39% of the atoms in a cell's richer half and 7% in the other, where a random mix would give about 28% and 14%. The means over the cells may therefore depend on their size, and needn't be a uniform film's. The mean bond length averages each kind of bond's median length, by their numbers. So it isn't a true mean, and can't show a tail of long bonds.", "why_null": "Values of youngs_modulus_gpa, bulk_modulus_gpa and shear_modulus_gpa that aren't known to be sound are left out."}, "run_times": ["melt and quench on the learned potential PET-MAD-S 1.6 (with VASP's single points, to correct its pressure), 6 runs (99 to 101 atoms): 8,061 to 14,189 s each on 4 vCPUs (AMD EPYC).", "r²SCAN relaxation in VASP, 6 runs (99 to 101 atoms): 975 to 8,778 s each on 16 vCPUs (AMD EPYC, Intel Xeon).", "r²SCAN elastic constants in VASP, 5 runs (99 to 101 atoms): 1,653 to 2,976 s each on 16 vCPUs (AMD EPYC, Intel Xeon).", "r²SCAN elastic constants in VASP, with no result: 1,446 s on 16 vCPUs (AMD EPYC)."]}